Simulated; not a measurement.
{"formula": "Sc4Co2Sn5", "space_group": "P2/m", "property": "Bader charges", "method": {"name": "r²SCAN, with Bader's analysis of the density", "program": "our DFT code", "known_error": "In our tests on over 100 crystals, our DFT code's and VASP's mean charges of an element differed by 0.01 e in the median, and by about 0.3 e at most, in perchlorates, where our DFT code's match a calculation with all the electrons."}, "notes": ["Sites are numbered by element in the order of the structure's list, and are given only where an element's atoms differ by 0.05 e or more.", "A Bader charge is not an oxidation state: in a salt it's usually smaller, and in an alloy it also counts how the atoms share the space.", "Our own script averages the atoms' charges, and gives any maximum of the density on a bond between two like atoms of a non-metal or metalloid to those atoms.", "Electrons between the atoms, as in an electride, count as an atom's unless the density has a maximum there.", "The values leave out spin–orbit coupling.", "The remaining notes are on the crystal's structure and ground state.", "r²SCAN puts the magnetic metals Cr, Fe and Co too low in energy beside many of their compounds, so one that has been made can seem unstable, most of all where that element is among its competing phases.", "r²SCAN can give a metal moments that are too large, or that the real one lacks, and can choose the wrong order."], "caution": "The crystal's structure or ground state is in some doubt; see the notes after the results.", "structure": {"cell": {"a": 7.454, "b": 3.318, "c": 9.149, "beta": 92.94}, "sites": [["Sc", "2m", 0.2993, 0, 0.1522], ["Sc", "2m", 0.3003, 0, 0.5669], ["Co", "2n", 0.4194, 0.5, 0.3632], ["Sn", "1b", 0, 0.5, 0], ["Sn", "2n", 0.0498, 0.5, 0.339], ["Sn", "2n", 0.364, 0.5, 0.8581]], "relaxed_in": "r²SCAN", "starting_structure": "a calculated one from the Alexandria database"}, "values": {"mean_charges_e": {"Sc": 1.45, "Co": -1.25, "Sn": -0.66}, "charges_of_unlike_sites_e": {"Sc1": 1.42, "Sc2": 1.48, "Sn1": -0.55, "Sn2": -0.68, "Sn3": -0.7}, "mean_basin_volumes_Å3": {"Sc": 11.8, "Co": 19.0, "Sn": 28.2}}, "ground_state": {"method": "r²SCAN", "program": "our DFT code", "energy_above_hull_meV_per_atom": 68, "magnetic_order": "antiferromagnetic", "kind_of_order_is_decided_in_this_method": false}, "notes_on_the_results": {"notes": ["The remaining notes are on the crystal's structure and ground state.", "The magnetic order is undecided, since the lowest states are too close to rank with confidence."]}, "run_times": {"this_property": ["Our DFT code, r²SCAN single point with Bader charges (22 atoms, 200 k-points, spin-polarised): 2.7 min on 16 vCPUs (AMD EPYC)."]}}